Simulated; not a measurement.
{"formula": "SrBeI4", "space_group": "P2_1/m", "property": "Bader charges", "method": {"name": "r²SCAN+rVV10, with Bader's analysis of the density", "program": "our DFT code", "known_error": "In our tests on over 100 crystals, our DFT code's and VASP's mean charges of an element differed by 0.01 e in the median, and by about 0.3 e at most, in perchlorates, where our DFT code's match a calculation with all the electrons."}, "notes": ["A Bader charge is not an oxidation state: in a salt it's usually smaller, and in an alloy it also counts how the atoms share the space.", "Our own script averages the atoms' charges, and gives any maximum of the density on a bond between two like atoms of a non-metal or metalloid to those atoms.", "The values leave out spin–orbit coupling.", "The remaining notes are on the crystal's structure and ground state.", "The gap of a halide in r²SCAN+rVV10 is typically 25 to 35% too narrow, by our tests.", "With spin–orbit coupling a gap in r²SCAN+rVV10 is usually too narrow, so it needn't be nearer the real one than the gap without."], "structure": {"cell": {"a": 7.394, "b": 7.801, "c": 8.002, "beta": 91.34}, "sites": [["Sr", "2e", 0.2059, 0.25, 0.4384], ["Be", "2e", 0.7024, 0.25, 0.2947], ["I", "2e", 0.4474, 0.25, 0.1096], ["I", "2e", 0.6242, 0.25, 0.5903], ["I", "4f", 0.1023, 0.5038, 0.7581]], "relaxed_in": "r²SCAN+rVV10", "starting_structure": "a calculated one from the Alexandria database"}, "values": {"mean_charges_e": {"Sr": 1.56, "Be": 1.62, "I": -0.79}, "mean_basin_volumes_Å3": {"Sr": 20.7, "Be": 2.7, "I": 50.8}}, "ground_state": {"method": "r²SCAN+rVV10", "program": "our DFT code", "energy_above_hull_meV_per_atom": 9, "magnetic_order": "none"}, "run_times": {"this_property": ["Our DFT code, r²SCAN+rVV10 single point with Bader charges (12 atoms, 90 k-points): 8 s on 16 vCPUs (AMD EPYC)."]}}